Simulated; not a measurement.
{"formula": "HfMn5", "space_group": "F-43m", "property": "magnetic ground state among collinear orders", "method": {"name": "r²SCAN", "program": "dft", "known_error": "On metals of V to Ni other than oxides and halides in our tests, it told rightly whether a magnet has a net moment or is an antiferromagnet in 82 of 96, made strong magnets' net moments 14% too large on average, and gave moments to 13 of 22 that have no magnetic order. Its competing phases and elements may have used any of our builds. Put on one zero, their energies agreed within 0.13 meV per atom in nine of ten, but about one magnetic run in fifty ended in another state."}, "notes": ["The moments are spins alone, and a site's is that within a sphere whose radius is about 0.4 of its atom's shortest bond.", "A label such as Mn1 counts that element's sites, in the structure's order.", "The values with spin–orbit coupling rest on a further run, with no atom moved and the spins started along c. All the others leave it out.", "Plain r²SCAN's moments in the antiferromagnetic metals that we tested were about right where the measured ones are large, but 1 to 2 μB too high where those are about 2 μB or less. Plain r²SCAN also gives moments, small or large, to many metals that have no magnetic order.", "r²SCAN's large moments on Mn made several metals' volumes over 5% too large in our tests."], "caution": "Some of these results are doubtful; see the notes after them.", "values": {"magnetic_order": "antiferromagnetic", "kind_of_order_is_decided_in_this_method": false, "net_moment_μB_per_formula_unit": 0.0, "site_moments_μB": {"Mn1": [3.87, -3.87], "Mn2": [2.69, -2.69]}, "with_spin_orbit": {"sizes_of_spin_moments_μB": {"Mn": {"from": 2.66, "to": 3.86}}}, "without_it_on_the_same_k_points": {"sizes_of_spin_moments_μB": {"Mn": {"from": 2.66, "to": 3.87}}}, "list_of_orders": [{"order": "the ground state's order (spins opposed in 2/3 of the Mn2–Mn2 pairs at 2.46 Å, none at 2.50 Å, 1/3 of the Mn1–Mn2 pairs at 2.91 Å and 2/3 of the Mn2–Mn2 pairs at 4.30 Å)", "energy_meV_per_magnetic_atom": -299}, {"order": "spins opposed in 2/3 of the Mn2–Mn2 pairs at 2.46 Å, 2/3 at 2.50 Å, half of the Mn1–Mn2 pairs at 2.91 Å and 2/3 of the Mn2–Mn2 pairs at 4.30 Å", "energy_meV_per_magnetic_atom": -288}, {"order": "spins opposed in 2/3 of the Mn2–Mn2 pairs at 2.46 Å, none at 2.50 Å, 2/3 of the Mn1–Mn2 pairs at 2.91 Å and 2/3 of the Mn2–Mn2 pairs at 4.30 Å", "energy_meV_per_magnetic_atom": -275}, {"order": "parallel spins on Mn1 and Mn2 with Hf opposed", "energy_meV_per_magnetic_atom": 0}]}, "structure": {"cell": {"a": 7.019}, "sites": [["Hf", "4a", 0, 0, 0], ["Mn", "4c", 0.25, 0.25, 0.25], ["Mn", "16e", 0.6239, 0.6239, 0.6239]], "relaxed_in": "r²SCAN", "starting_structure": "a calculated one from the Alexandria database"}, "ground_state": {"method": "r²SCAN", "program": "dft", "energy_above_hull_meV_per_atom": 86}, "notes_on_the_results": {"notes": ["By their coarse meshes of k-points, the list's energies can be several meV off.", "The magnetic order is undecided, since the lowest states are too close to rank with confidence. One of them has a net moment of 3.7 μB per formula unit, and the values are for another. Spins are opposed in 2/3 of the Mn2–Mn2 pairs at 2.46 Å and in none at 2.50 Å.", "This is the lowest state found from 23 collinear starts. The list's distances and energies, per Mn, are from rougher runs with fewer k-points, on one structure close to the final one. With the two compared states relaxed and with the full k-points, this state lies 253 meV per Mn below parallel spins. The list leaves out further states, from −257 up.", "In its magnetic order, a distortion strains the crystal by up to 2.1% and shifts atoms by up to 0.02 Å, which is averaged out in the structure that is given."]}}